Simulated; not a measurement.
{"formula": "AgInGa2", "space_group": "C2/m", "property": "plasma frequency and Fermi velocity", "method": {"name": "r²SCAN", "program": "The DFT code and BoltzTraP2 26.3.1", "known_error": "In our tests on 28 metals, its plasma frequencies missed the measured ones by 13% in the median and were mostly too high, most of all in the magnets Fe and FeSn, at 1.7 and 2.6 times the measured."}, "notes": ["BoltzTraP2 interpolated the bands from 5473 irreducible k-points. The sums over the Fermi surface are at 300 K, without spin–orbit coupling. The plasma frequency is Drude's, unscreened. All electrons are taken to have one mean free path λ, which isn't calculated. Correlations that make electrons heavier are left out."], "values": {"plasma_frequency_eV": 8.06, "rms_fermi_velocity_1e5_m_per_s": 12.4, "resistivity_times_mean_free_path_1e-16_ohm_m2": 9.8, "lowest_plasma_frequency_eV": 7.26, "highest_plasma_frequency_eV": 9.09, "resistivity_times_mean_free_path_along_best_axis_1e-16_ohm_m2": 8.08, "resistivity_times_mean_free_path_along_worst_axis_1e-16_ohm_m2": 11.3}, "structure": {"cell": {"a": 8.555, "b": 3.127, "c": 6.09, "beta": 95.81}, "sites": [["Ag", "2a", 0, 0, 0], ["In", "2c", 0, 0, 0.5], ["Ga", "4i", 0.2739, 0, 0.7948]], "relaxed_in": "r²SCAN", "starting_structure": "a calculated one from the Alexandria database"}, "ground_state": {"method": "r²SCAN", "program": "dft", "energy_above_hull_meV_per_atom": 111, "magnetic_order": "none"}, "notes_on_the_results": {"notes": ["The plasma frequency is 9.09 eV at 2° from c, 7.71 at 2° from the normal to the bc plane and 7.26 along b, with a root mean square of 8.06. On their own k-mesh, these sums have 0.33 states per eV and atom at the Fermi level.", "The resistivity times λ is 8.08 × 10⁻¹⁶ Ω m² normal to the ab plane, 10.6 along a and 11.3 along b, with a harmonic mean of 9.80."]}, "run_times": {"this_property": ["r²SCAN single point with band energies, 4 runs (4 atoms, 600 k-points): from 11 s (bands at 264 k-points) to 29 s (bands at 320 k-points) on 4 vCPUs (Intel Xeon), summing to 79 s.", "r²SCAN single point with band energies, 4 runs (4 atoms, 600 k-points): from 10 s (bands at 713 k-points) to 37 s (bands at 2,737 k-points) on 16 vCPUs (Intel Xeon), summing to 81 s.", "BoltzTraP2, band interpolation and Boltzmann transport, 3 runs (4 atoms, 5 bands): from 10 s (264 irreducible k-points) to 20 s (1,815 irreducible k-points) on 4 vCPUs (AMD EPYC), summing to 41 s.", "BoltzTraP2, band interpolation and Boltzmann transport (4 atoms, 5 bands, 5,473 irreducible k-points): 77 s on 32 vCPUs (Intel Xeon).", "Together these used 71 vCPU-minutes."]}}